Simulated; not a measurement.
{"formula": "V2Ag3Sb4", "space_group": "P6_3/mmc", "property": "electric field gradients and quadrupole couplings", "method": {"name": "r²SCAN", "program": "dft", "known_error": "In our tests on 74 crystals, none a known magnet or with a U, 83 quadrupole couplings lay typically 10% from the measured ones, but small ones can be far off, and in four salts with nearly degenerate d orbitals Fe's Mössbauer splittings were mostly 1.6 to 3 times too large."}, "notes": ["The gradients are for atoms at rest. Vzz is the tensor's principal value of largest size. A coupling is the size of eQVzz/h, for the isotope's tabulated quadrupole moment Q (Stone, IAEA, INDC(NDS)-0833, 2021). A site's number counts its element's sites in the structure's order.", "Spin–orbit coupling is left out, which can move the gradients at and beside Sb. In our tests it moved some heavy elements' by next to nothing, and Bi's in Bi₂Se₃ by over half.", "The remaining notes are on the crystal's structure and ground state.", "r²SCAN can give a metal moments that are too large, or that the real one lacks, and can choose the wrong order."], "caution": "Some of these results are doubtful; see the notes after them.", "values": {"sites": {"V1": {"Vzz_1e21_V_per_m2": -3.14, "asymmetry": 0.0, "isotope": "51V", "quadrupole_coupling_size_MHz": 3.94, "highest_NQR_line_MHz": 0.845}, "V2": {"Vzz_1e21_V_per_m2": -1.72, "asymmetry": 0.0, "isotope": "51V", "quadrupole_coupling_size_MHz": 2.17, "highest_NQR_line_MHz": 0.465}, "Ag": {"Vzz_1e21_V_per_m2": 6.34, "asymmetry": 0.77}, "Sb1": {"Vzz_1e21_V_per_m2": -26.6, "asymmetry": 0.0, "Vzz_axis": "along c (towards a neighbouring V)", "isotope": "121Sb", "quadrupole_coupling_size_MHz": 350, "highest_NQR_line_MHz": 105}, "Sb2": {"Vzz_1e21_V_per_m2": 29.9, "asymmetry": 0.99, "isotope": "121Sb", "quadrupole_coupling_size_MHz": 393, "highest_NQR_line_MHz": 104}}}, "structure": {"cell": {"a": 8.879, "c": 5.604}, "sites": [["V", "2a", 0, 0, 0], ["V", "2c", "1/3", "2/3", 0.25], ["Ag", "6g", 0.5, 0, 0], ["Sb", "2d", "1/3", "2/3", 0.75], ["Sb", "6h", 0.1533, 0.3066, 0.25]], "relaxed_in": "r²SCAN", "starting_structure": "a guess, made by putting other elements into another crystal's structure, and relaxing or resizing it with learned potentials"}, "ground_state": {"method": "r²SCAN", "program": "dft", "energy_above_hull_meV_per_atom": 71, "magnetic_order": "ferrimagnetic"}, "notes_on_the_results": {"notes": ["By Löwdin's projections, Sb1's p orbital along the axis of Vzz holds 1.37 electrons, and the two across it 1.21 each on average; Sb2's p orbital along the axis of Vzz holds 1.09 electrons, and the two across it 1.28 each on average. These counts move charge from anions to cations, so they compare only between sites with like neighbours, and to about 0.03 electron. In our tests an imbalance of under 0.2 electron followed the gradient poorly.", "At V1, V2 and Ag, a coarser mesh of k-points may change the gradient by up to a quarter, or by 0.04 × 10²¹ V/m² where it is small.", "The gradients are those of the magnetic state, whose order, uneven filling of the orbitals or slight distortion can give a site a gradient or an asymmetry that the structure's symmetry forbids. Where it makes a site's atoms differ, the largest is given. Vzz runs from −26.6 to −25.8 at Sb1, from −3.14 to −1.73 at V1, from −1.72 to −1.43 at V2 and from −5.57 to +6.34 at Ag. An NQR line leaves out the hyperfine field of that order, which would split it.", "Where the asymmetry is near 1, Vzz's sign and axis say little.", "The remaining notes are on the crystal's structure and ground state.", "In its magnetic order, a distortion shifts atoms by up to 0.02 Å, which is averaged out in the structure that is given."]}, "run_times": {"this_property": ["r²SCAN single point with electric field gradients, 2 runs (36 atoms, spin-polarised): 2.5 min (100 k-points) and 4.5 min (144 k-points) on 16 vCPUs (Intel Xeon).", "r²SCAN single point (36 atoms, 144 k-points, spin-polarised): 6.7 min on 16 vCPUs (Intel Xeon).", "Together these used 3.6 vCPU-hours."]}}